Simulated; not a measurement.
{"formula": "Sc2Pt9Sb", "space_group": "P4/mmm", "property": "optical response and colour of a metal", "method": {"name": "r²SCAN", "program": "dft", "known_error": "In our tests on 21 metals, its reflectance near 633 nm missed the measured one by 4 percentage points in the median, but by 19 to 28 in copper, TiN and AuAl₂, and in an earlier test by 38 in VN."}, "notes": ["The spectrum is that of independent particles, without local fields or spin–orbit coupling. The free electrons' damping isn't calculated, but taken as 0.1 eV. The transitions between bands are smeared by 0.1 eV, and their lifetimes, which would smooth peaks and dips, are left out.", "A reflectance is a flat surface's at normal incidence, and the colour is that of its mirror reflection in daylight. They and ε are means over polarisations. The film is free-standing and has that mean ε, and the sunlight is AM1.5G. The sphere is far smaller than the wavelength, and a value for a range is a mean over photon energy. The dip is the lowest clear local minimum from 390 to 750 nm, and its place is only rough.", "The lowest plasmon is taken as the first energy at which ε₁ rises through zero with an ε₂ under 2, or under 5 if that zero is sharp. The strongest peak of energy loss can lie far higher. Over 8 eV ε₁ often grazes zero, so the plasmon can be many eV wide, and another zero could have counted. Its energy hasn't been tested against measurement."], "values": {"unscreened_plasma_energy_of_free_electrons_eV": 2.76, "least_unscreened_plasma_energy_over_polarisations_eV": 2.54, "polarisation_of_plasmon_and_onset": "across c", "lowest_plasmon_eV": 12.48, "interband_onset_eV": null, "reflectance_percent": {"450 nm": 62, "550 nm": 60, "633 nm": 54, "650 nm": 53}, "permittivity_at_633_nm": {"ε1": 18, "ε2": 27}, "dip_in_reflectance": {"wavelength_nm": 660, "reflectance_percent": 53}, "interband_ε2": {"0.5 eV": 25, "0.75 eV": 39, "1 eV": 39, "1.25 eV": 33, "1.5 eV": 32, "2 eV": 29, "3 eV": 22, "5 eV": 8.8}, "colour_CIELAB": {"L*": 81, "a*": -3, "b*": -2, "C*": 4}, "sunlight_absorbed_by_an_opaque_piece_percent": 42, "daylight_through_a_10_nm_film_percent": 12, "width_of_hyperbolic_range_eV": 0.0, "absorption_of_a_small_sphere_in_water_um2_per_um3": {"400 to 700 nm": 8.3, "700 to 1350 nm": 3.4}, "mean_interband_ε2_from_800_to_2500_nm": 35}, "structure": {"cell": {"a": 3.987, "c": 12.097}, "sites": [["Sc", "2g", 0, 0, 0.3382], ["Pt", "1c", 0.5, 0.5, 0], ["Pt", "2e", 0, 0.5, 0.5], ["Pt", "2h", 0.5, 0.5, 0.3348], ["Pt", "4i", 0, 0.5, 0.1716], ["Sb", "1a", 0, 0, 0]], "relaxed_in": "r²SCAN", "starting_structure": "a calculated one from the Alexandria database"}, "ground_state": {"method": "r²SCAN", "program": "dft", "energy_above_hull_meV_per_atom": 37, "magnetic_order": "none"}, "notes_on_the_results": {"notes": ["The free electrons' plasma energy is 2.76 eV (2.9 across c and 2.5 along c). The plasmon is given for light polarised across c, where the crystal conducts best. That polarisation's ε₁ first rises through zero at 0.40 eV, but with an ε₂ of 37 that is too damped to count as a plasmon. The lowest zero that is sharp, or has little loss, is the plasmon at 12.48 eV.", "Up to 8 eV, the mean ε₂ of the transitions between bands has local peaks of 41 at 0.9 eV and 37 at 2.3 eV. For light polarised across c, the ε₂ of the transitions between bands is already over 1 at 0.3 eV, the lowest energy that is looked at, so no onset is given. A clear window, in which it stays under 1 just above the plasmon, is looked for only where the plasmon lies under 5 eV.", "At 633 nm, depending on the polarisation, it reflects 55% across c and 52% along c, a contrast of 2 points by the unrounded values.", "The absorption of a small sphere of it in water has no strong, clear peak between 0.5 and 5 eV, but rises to 60 μm² per μm³ by 5 eV. The sphere's plasmon needs ε₁ near −3.5 and a small ε₂.", "From 2.40 eV to 2.66 eV, ε₁ is negative for one polarisation and positive for another. But to count as hyperbolic it has to be larger in size than ε₂ in both, and no such range is 0.05 eV wide. Within that stretch it comes nearest at 2.48 eV, where ε is 5.0 + 32i across c and −5.5 + 36i along c."]}, "run_times": {"this_property": ["r²SCAN single point with independent-particle optics (12 atoms, 324 k-points, 162-point k-mesh for the optics, 215 bands, k·p interpolation between the k-points): 3.4 min on 4 vCPUs (AMD EPYC)."]}}